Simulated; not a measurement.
{"defect": "one of the stack's own Si–Si bonds", "place": "0.1 Å into the amorphous Si₄O₅N₂ from interface 2, Si(001) under Si₄O₅N₂", "stack": "Si₄O₅N₂ on Si(001)", "series": ["the bonds between two cations or two anions in one stack, in a stack of Si₄O₅N₂ on Si(001)"], "model": "The clean cell has 236 atoms and is 11.5 × 11.5 Å in the plane. It repeats 18 Å of Si and 11 Å of amorphous Si₄O₅N₂, with no vacuum. In the plane the Si has r²SCAN's lattice constant (a = 5.444 Å). The film is one small, fully bonded network of about 2.4 g/cm³, which stands in for the glass. The channel's atoms with one, two and three bonds to O or N number 4, 4 and 1 at interface 1, and 4, 5 and 3 at interface 2. The cell is one of 48 networks that were annealed by switching bonds under a model of springs, with six H atoms on chosen sorts of site. The learned potential PET-MAD relaxed the lowest, and r²SCAN chose among eight for a low energy, a clean gap, a small field in the channel and a usual density. The cell was aged until 47 anneals and pushes with PET-MAD proposed nothing that r²SCAN put 0.01 eV lower. r²SCAN then relaxed its atoms and its period. A real interface has many local structures, and this is only one.", "method": "Plane-wave PAW DFT in our DFT code, with waves that fade out about a cutoff of 510 eV and end at 561, the one k-point (¼, ¼, ¼) and 0.01 eV of Gaussian smearing. The meta-GGA r²SCAN and the screened hybrid HSE06 each relaxed all the atoms, at a fixed lattice. The learned potential PET-MAD, which knows no charge, relaxed 44 starts near this site and proposed 14 forms. Rough neutral single points, and then the relaxed states' orbitals, suggested which charges could be stable with the Fermi level between about -1.6 and 2.7 eV on HSE06's scale below. No charge past ±4 was tried, nor past ±2 in a cell that differs from the clean one only by an O atom or an added H. r²SCAN relaxed the likeliest forms, and some that were built by rule, with the charge +2, +1, 0, −1 or −2. In each charge that it held, it also relaxed any new form among the lowest two that another learned potential found from those forms and 32 or more distortions. That search had two rounds, whose starts and forms are counted together, repeats included. The second had more and other distortions, and handed up to twice as many forms to r²SCAN. HSE06 relaxed the lowest of them and further starts, with the charge 0, −1 or −2. Each charge's lowest state was then solved again, in every functional, with a free spin and a search for lower electronic states. A charge counts only if it stays at the defect. Its periodic images are removed by this study's own solution of Komsa and Pasquarello's model, with a Gaussian charge and a fitted dipole between layers of calculated permittivity, lined up at the far atoms. As a check, HSE06 relaxed each state again in a cell of twice the area, without that search. A layer's band edges are calculated apart, in the same functional on a k-mesh, and lined up by the potential at its inner atoms. They are the bulk material's, and lack a thin layer's confinement, though a monolayer's are those of the lone sheet. A crystal's have r²SCAN's shift from spin–orbit coupling, which nothing else has, and a glass's lie in the tails of its bands. No energy has vibrations or temperature.", "known_errors": "Against 10 measured levels of dangling bonds at Si and SiC under SiO₂, HSE06 was 0.58 eV off on average (28% of the gap). That failed our check, as it did no better between like cases than predicting no change. On Si its +1/0 levels were on average 0.31 eV too low (28%), and its 0/−1 levels 0.13 eV too high (12%). On SiC those of a C adatom over a second-layer C, which may not be the measured centre, were 2.01 eV too high (62%). Against 46 measured levels of main-group defects in bulk crystals, placed in the middle of such stacks' channels, HSE06 gave a value for 43, and was 0.13 eV off on average (7% of the gap). That missed our marks, but beat predicting no change between like cases. Against 24 measured levels of transition metals placed likewise, HSE06 was 0.18 eV off on average (13% of the gap). That passed our check. Against 9 measured levels in insulators, which are less surely assigned, HSE06 gave a value for 7, and was 0.54 eV off on average (8% of the insulator's calculated gap), mostly too low. That missed our marks, but beat predicting no change between like cases. Against 36 measured valence offsets at insulators, HSE06 was 0.73 eV off on average (36% of their size), mostly too low. That missed our marks, but beat predicting no change between like cases. HSE06's isotropic hyperfine couplings were a median of 22% from 9 measured ones. That missed our marks, but beat predicting no change between like cases. A 4×4 k-mesh moved r²SCAN's formation energies of seven defects by up to 0.03 eV (about 1%) in a stack on Si that is 12 Å wide, and a Si vacancy's by 0.18 eV (about 5%) in one of 11 Å. The search for forms had one round unless the method says two, and it can miss a lower one, above all in a glass. After one round, a harder search put some charge over 0.1 eV lower in r²SCAN in 18 of 70 random defects, by 0.55 eV on average (19% of those formation energies) and up to 1.3. After two, a third round did so in 8 of 50 others, by 0.47 eV on average (23% of those formation energies) and up to 1.0. A state with fewer than two unpaired electrons had our DFT code's light search for lower electronic states, and its standard one lowered none of 180 such states. In 139 defects, VASP's r²SCAN levels on the same structures differed by 0.02 eV on average (0.8% of the first layer's HSE06 gap).", "notes": ["In r²SCAN charge 0 lies 0.10 eV lower, by its relaxation alone, once the clean stack itself has rebonded, which isn't counted here.", "The clean stack has this site as it stands, so the formation energies are only those of charging or reshaping it.", "None of the other charges that were tried gave HSE06 a deep level in that range. This cell can't show a shallow level.", "The defect may have further levels in its own layer's wider gap, since a charge whose orbital lies in the bands of Si can't be kept on it here."], "conventions": "Edges, levels and orbitals count from each functional's own valence edge of Si, where that layer comes nearest to the defect. A formation energy has the Fermi level there. Atoms keep their numbers in the clean stack. The near atoms' places count from the defect's centre, with z across the layers. Each is at its periodic image nearest that, so a bond may cross the cell's edge. An IAO charge is an atom's charge in our DFT code's intrinsic atomic orbitals.", "the_site_in_the_clean_stack_in_HSE06": {"atoms": [{"atom": "Si6", "bonds_angstrom": ["N 1.763", "Si 2.267", "Si 2.268", "Si 2.315"], "bond_angles_degrees": [95.4, 106.4, 109.7, 111.0, 111.0, 122.0], "iao_charge": 0.31}, {"atom": "Si156", "bonds_angstrom": ["O 1.614", "O 1.633", "N 1.757", "Si 2.267"], "bond_angles_degrees": [98.6, 104.6, 107.6, 110.8, 117.3, 118.0], "iao_charge": 1.38}]}, "band_edges_eV": {"HSE06": {"Si": {"valence": 0.0, "conduction": 1.13}, "amorphous Si₄O₅N₂": {"valence": -2.21, "conduction": 3.79}}, "HISS": {"Si": {"valence": 0.0, "conduction": 1.41}, "amorphous Si₄O₅N₂": {"valence": -2.55, "conduction": 4.31}}, "TASK": {"Si": {"valence": 0.0, "conduction": 1.0}, "amorphous Si₄O₅N₂": {"valence": -2.14, "conduction": 4.48}}, "r²SCAN": {"Si": {"valence": 0.0, "conduction": 0.76}, "amorphous Si₄O₅N₂": {"valence": -1.81, "conduction": 3.23}}, "G₀W₀ from HSE06, in the bulk crystal, on HSE06's scale, with no like correction to the defect's levels": {"known_error": "G₀W₀'s edges aren't shown to be better than the hybrids'. It has no vertex terms or vibrations, its gap of Si is 1.41 eV, or 26% over the 1.12 measured at room temperature, and a start from r²SCAN made seven crystals' gaps 6 to 15% narrower.", "Si": {"valence": -0.55, "conduction": 0.86}}}, "lowest held charges as the Fermi level rises through the gap of Si": {"HSE06": ["0"], "HISS": ["0"], "TASK": ["0"], "r²SCAN": ["0"]}, "charge_states": [{"charge": "0", "formation_energy_eV": {"HSE06": 0.0, "HISS": 0.0, "r²SCAN": 0.0}, "in_HSE06": {"net_spin_moment_mu_B": 0, "atoms": [{"atom": "Si6", "bonds_angstrom": {"N142": 1.762, "Si156": 2.267, "Si15": 2.268, "Si14": 2.316}, "bond_angles_degrees": [95.4, 106.4, 109.7, 111.0, 111.0, 122.0], "iao_charge": 0.31, "iao_charge_in_the_clean_stack": 0.31}, {"atom": "Si156", "bonds_angstrom": {"O193": 1.614, "O220": 1.633, "N130": 1.757, "Si6": 2.267}, "bond_angles_degrees": [98.6, 104.7, 107.6, 110.8, 117.3, 118.1], "iao_charge": 1.38, "iao_charge_in_the_clean_stack": 1.38}], "distances_across_the_defect_angstrom": {"Si6–Si156": 2.27}, "largest_move_of_a_host_atom_angstrom": {"within 5 Å": 0.01, "beyond": 0.01}, "included_correction_for_periodic_images_eV": 0.0, "near_atoms_angstrom": {"Si6": [-0.71, 0.01, 0.88], "Si156": [0.71, -0.01, -0.88], "N142": [-2.17, 0.24, -0.09], "O193": [2.07, 0.66, -0.31], "N130": [-0.26, 0.92, -2.01], "O220": [1.11, -1.46, -1.51], "Si181": [-1.95, 0.53, -1.8], "Si15": [-0.42, -1.82, 2.19], "Si14": [-0.43, 1.96, 2.1], "O121": [-0.74, 2.75, 0.66], "Si7": [3.4, 0.55, 0.62], "Si153": [0.39, 2.39, -2.64], "Si177": [0.57, -2.84, -2.16], "O216": [-2.31, -0.8, -2.69], "O221": [0.95, 3.27, -1.39], "Si5": [-0.96, -3.58, 0.68], "Si1": [-3.7, 0.28, 0.71], "Si25": [-2.2, -1.56, 3.69], "N145": [1.76, 2.19, -3.64]}}, "change of HSE06's formation energy in a cell of twice the area, eV": 0.0, "higher_forms_without_the_electronic_search": {"r²SCAN": [{"eV_higher": 1.08, "net_spin_moment_mu_B": 0, "new_bonds_angstrom": {"Si5–Si6": 2.31, "Si12–Si15": 2.43, "Si14–O120": 1.7}, "broken_bonds_angstrom": {"Si5–Si15": 3.06, "Si6–Si14": 4.25, "Si12–O120": 2.97}}, {"eV_higher": 2.75, "net_spin_moment_mu_B": 2, "broken_bonds_angstrom": {"Si6–Si156": 3.23}}]}}], "HSE06's levels beyond that range, without the electronic search, eV": {"0/−1": 4.14, "0/−2": 3.02}, "charges_tried_and_not_held": {"r²SCAN": {"+2": "a hole lay in the stack's own filled states, wholly or in part"}}, "run_times": ["r²SCAN relaxation in our DFT code, 18 runs (236 atoms): 56 to 497 s each on 16 vCPUs (AMD EPYC, Intel Xeon).", "search of the defect's forms with the learned potential PET-MAD, 2 runs (236 atoms): 310 to 404 s each on 16 vCPUs (AMD EPYC).", "r²SCAN single point with a search for lower states in our DFT code, 4 runs (236 atoms): 93 to 449 s each on 16 vCPUs (AMD EPYC, Intel Xeon).", "r²SCAN rough single points on the proposed forms in our DFT code, 3 runs (236 atoms): 66 to 164 s each on 16 vCPUs (AMD EPYC, Intel Xeon).", "relaxations with a learned potential, and not DFT, 6 runs (236 atoms): 7 to 11 s each on one shared H100.", "HSE06 relaxation in our DFT code, 4 runs (236 atoms): 245 to 776 s each on 16 vCPUs (AMD EPYC, Intel Xeon).", "HSE06 single point with a search for lower states in our DFT code (236 atoms): 29 s on one H200.", "HSE06 single point with a search for lower states in our DFT code (236 atoms): 874 s on 32 vCPUs (Intel Xeon).", "HISS single point with a search for lower states in our DFT code, 2 runs (236 atoms): 44 to 48 s each on one H200.", "TASK single point with a search for lower states in our DFT code, 2 runs (236 atoms): 90 s each on 16 vCPUs (AMD EPYC).", "HSE06 relaxation in our DFT code, 2 runs (472 atoms): 22 to 36 s each on one H200."]}